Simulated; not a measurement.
{"property": "how strain changes a hop's barrier", "host": "anatase TiO2", "formula": "TiO2", "defect": "an interstitial Ag", "symbol": "Ag_i", "method": "Plane-wave PAW DFT, in a supercell of 162 sites with one k-point away from Γ, Gaussian smearing of 0.01 eV and no symmetry, at 0 K and without vibrations, dispersion or spin–orbit coupling. The starts are the lowest form and the highest saddle of the lowest path for long-range travel that a search with elastic bands had found in r²SCAN, without strain and with an older build. r²SCAN relaxed the atoms to 0.005 eV/Å without strain, and to 0.01 at each strain of the series. The saddle, to twice those forces, came from a minimum-mode search that tested its curvature and order once but not its ends, and was mostly followed by relaxations across that mode and our own Newton steps along it. HSE06 and PBEsol each moved the atoms again, without strain. Each method has its own lattice and elastic constants, and its cutoff's middle is 570 eV in r²SCAN, 510 eV in HSE06 and 510 eV in PBEsol. Each relaxed cell was searched for lower electronic states. A strained one starts from the unstrained structure and magnetic order, so another form may come lower under strain. Dipoles come from the stress less the perfect supercell's, averaged over the defect's own symmetry. Charged formation energies have Kumagai and Oba's correction, with r²SCAN's static permittivity and its slope in the strain. Their dipoles take the band edge's own slope, in place of the program's estimated offset. A barrier is a plain difference of energies.", "known_error": "This kind missed its check against measurements. The main methods missed five measured migration volumes, all small, by 93% of their mean size on average. Only one was in a host with a gap, germanium, where r²SCAN has the right sign but over twice the size. No saddle's anisotropy was checked. A migration volume can depend on the supercell's size, mostly in oxides and Ge. In r²SCAN a larger supercell changed 13 of 77 migration volumes by over 10% and 0.5 Å³, with a median of 19% among those. Ten of them were among the 32 in oxides, and two among the five in Ge.", "definitions": "Strain and stress are positive in tension. The conventional cell's a lies along x and its b in the plane of x and y, and tensors are listed as xx, yy, zz, yz, xz and xy. The elastic dipole is minus the formation energy's slope in the strain, with the atoms' chemical potentials fixed. The relaxation volume is that energy's slope in the pressure, where 1 Å³ is 6.24 meV/GPa. It's the crystal's change of volume at a fixed number of sites. An atom's listed neighbours are only its nearest, and may leave out bonds that are over about a tenth longer. A charged defect's values depend on where its electrons go, and have the Fermi level tied to the valence band's top unless they name the conduction band. Where a strain splits either edge, dipoles and slopes take its mean. The barrier is the saddle's energy over the lowest form's, which needn't lie beside it, and leaves out the defect's formation. The migration dipole is the saddle's less the mean over the lowest form's orientations, and a positive migration volume means that pressure raises the barrier. Under biaxial strain the crystal is a film on the named plane with a free face, and under uniaxial stress a bar along the named direction with free sides, both by linear elasticity. Slopes are for the printed orientation under each equivalent plane or direction. The series takes at each sign the one that lowers the energy most, as if the defect could turn, and does so for the form and the saddle separately, so it gives the easiest copy of this hop, which needn't be enough for long-range travel. The barrier's slopes hold only while a strain splits the lowest form's orientations by less than kT.", "notes": ["This host's static permittivity grows quickly under tension, and its inverse is extrapolated linearly, so charged states' values there are less sure.", "This charge needn't be the stable one at a given Fermi level."], "host_crystal": {"space_group": "I4_1/amd", "a_b_c_Å": {"r²SCAN": [3.777, 3.777, 9.581], "HSE06": [3.759, 3.759, 9.586], "PBEsol": [3.77, 3.77, 9.553]}, "volume_per_atom_Å3": {"r²SCAN": 11.39, "HSE06": 11.29, "PBEsol": 11.31}, "bulk_modulus_GPa": {"r²SCAN": 189, "HSE06": 201, "PBEsol": 181}, "elastic_constants_in_r²SCAN_GPa": {"C11": 363, "C12": 159, "C13": 152, "C33": 209, "C44": 51, "C66": 65}, "band_gap_eV": {"r²SCAN": 2.52, "HSE06": 3.71, "PBEsol": 2.1}, "gap_under_pressure_meV_per_GPa": {"r²SCAN": -3.4, "HSE06": -1.3, "PBEsol": -7.5}}, "lowest_form": {"charge": 1, "net_spin_μB": 0, "structure_in_r²SCAN": {"point_group_within_0.1_Å": "-42m", "in_words": "One Ag lies between the sites, with 4 O at 2.19 Å, 4 Ti at 2.82 Å and 4 Ti at 3.07 to 3.08 Å.", "nearest_atoms_Å": ["Ag 0.00 0.00 0.00", "O 2.15 0.00 0.42", "O 0.00 -2.15 -0.41", "O -2.15 0.00 0.42", "O 0.00 2.15 -0.41", "Ti 1.99 -1.99 0.00", "Ti -2.00 -1.99 0.00", "Ti 1.99 2.00 0.01", "Ti -2.00 2.00 0.00", "Ti 0.00 1.93 -2.39", "Ti 1.93 0.00 2.40", "Ti 0.00 -1.94 -2.39", "Ti -1.93 0.00 2.40"]}, "Bader_charges_and_volumes_in_r²SCAN": "Ag +0.60 e and 15.2 Å³; the perfect host's O -1.19 e and 13.6 Å³; the perfect host's Ti +2.37 e and 6.9 Å³", "elastic_dipole_eV": {"r²SCAN": [13.9, 13.9, 10.3, 0.0, 0.0, 0.0], "HSE06": [14.4, 14.4, 10.3, 0.0, 0.0, 0.0], "PBEsol": [12.3, 12.3, 9.8, 0.0, 0.0, 0.0]}, "relaxation_volume_Å3": {"r²SCAN": 9.8, "HSE06": 9.5, "PBEsol": 9.3}, "relaxation_volume_with_the_Fermi_level_at_the_conduction_band_Å3": {"r²SCAN": 9.2, "HSE06": 9.3, "PBEsol": 8.1}}, "saddle": {"charge": 1, "net_spin_μB": 0, "structure_in_r²SCAN": {"point_group_within_0.1_Å": "2/m", "in_words": "One Ag lies between the sites, with 2 O at 2.10 Å, 4 O at 2.37 Å and 4 Ti at 2.65 to 2.66 Å.", "nearest_atoms_Å": ["Ag 0.00 0.00 0.00", "O 1.17 0.00 1.75", "O -1.16 0.00 -1.75", "O -0.91 2.02 0.84", "O 0.91 -2.02 -0.84", "O 0.91 2.02 -0.83", "O -0.91 -2.02 0.83", "Ti -1.00 2.07 -1.32", "Ti 1.00 -2.07 1.32", "Ti -1.01 -2.07 -1.33", "Ti 1.01 2.07 1.33"]}, "Bader_charges_and_volumes_in_r²SCAN": "Ag +0.66 e and 14.2 Å³", "elastic_dipole_eV": {"r²SCAN": [7.6, 27.7, 17.9, 0.0, 0.5, 0.0], "HSE06": [8.0, 28.8, 18.5, 0.0, 0.7, 0.0], "PBEsol": [7.6, 25.5, 16.5, 0.0, 0.2, 0.0]}, "relaxation_volume_Å3": {"r²SCAN": 15.1, "HSE06": 14.8, "PBEsol": 14.6}, "relaxation_volume_with_the_Fermi_level_at_the_conduction_band_Å3": {"r²SCAN": 14.5, "HSE06": 14.5, "PBEsol": 13.4}}, "hop": {"largest_moves_between_its_ends": "Ag by (1.9, 0.0, -2.4) Å", "barrier_eV": {"r²SCAN": 0.83, "HSE06": 0.85, "PBEsol": 0.84}, "migration_dipole_eV": {"r²SCAN": [-6.2, 13.8, 7.6, 0.0, 0.5, 0.0], "HSE06": [-6.4, 14.4, 8.2, 0.0, 0.7, 0.0], "PBEsol": [-4.7, 13.2, 6.7, 0.0, 0.2, 0.0]}, "migration_volume_Å3": {"r²SCAN": 5.3, "HSE06": 5.3, "PBEsol": 5.3}, "slopes_of_the_barrier": {"meV_per_%_of_biaxial_strain": {"(0 0 1)": {"r²SCAN": 35, "HSE06": 35, "PBEsol": 18}}, "meV_per_%_of_strain_under_uniaxial_stress": {"[1 0 0]": {"r²SCAN": 133, "HSE06": 140, "PBEsol": 113}, "[0 1 0]": {"r²SCAN": -105, "HSE06": -112, "PBEsol": -97}}}, "classical_rates_with_an_assumed_prefactor_of_1e13_per_s": {"at_400_°C": {"log10_of_hops_per_s": {"r²SCAN": 6.8, "HSE06": 6.7, "PBEsol": 6.7}, "factor_at_1_GPa_of_pressure": {"r²SCAN": 0.56, "HSE06": 0.57, "PBEsol": 0.57}, "range_of_the_methods_in_decades": 0.1}}}, "agreement_of_the_methods": "Each of the defect's volumes and slopes has 3 methods. Of the 8 that aren't close to zero, they agree on every sign, and their range is a median 10% of the largest size.", "series_in_r²SCAN": {"hydrostatic_pressure": {"volume_change_%": [-1.5, 0.0, 1.5], "pressure_GPa": [2.9, 0.0, -2.78], "lowest_form": {"mean_distance_from_Ag_to_its_4_nearest_O_Å": [2.191, 2.192, 2.193]}, "saddle": {"mean_distance_from_Ag_to_its_2_nearest_O_Å": [2.093, 2.104, 2.117]}, "barrier_eV": [0.921, 0.827, 0.733]}, "biaxial_strain_on_(0 0 1)": {"strain_%": [-2.0, -1.0, 0.0, 1.0, 2.0], "stress_GPa": [-5.89, -2.97, 0.0, 3.04, 6.17], "volume_change_per_unit_strain": 0.54, "lowest_form": {"mean_distance_from_Ag_to_its_4_nearest_O_Å": [2.185, 2.188, 2.192, 2.197, 2.204]}, "saddle": {"mean_distance_from_Ag_to_its_2_nearest_O_Å": [2.147, 2.123, 2.104, 2.088, 2.074]}, "barrier_eV": [0.709, 0.783, 0.827, 0.853, 0.86]}, "uniaxial_stress_along_[1 0 0]_unless_another_is_named": {"strain_%": [-1.0, 0.0, 1.0], "stress_GPa": [-2.46, 0.0, 2.42], "volume_change_per_unit_strain": 0.22, "lowest_form": {"mean_distance_from_Ag_to_its_4_nearest_O_Å": [2.199, 2.192, 2.199]}, "saddle": {"direction": ["[1 0 0]", null, "[0 1 0]"], "mean_distance_from_Ag_to_its_2_nearest_O_Å": [2.108, 2.104, 2.094]}, "barrier_eV": [0.7, 0.827, 0.732]}}, "run_times": ["r²SCAN relaxation and search for lower states of the perfect supercell, in the DFT code (162 atoms): 199 s on 8 vCPUs (AMD EPYC).", "r²SCAN relaxation and search for lower states, in the DFT code (163 atoms): 969 s on 8 vCPUs (Intel Xeon).", "r²SCAN relaxations and searches for lower states under strain of the perfect supercell, in the DFT code, 4 runs (162 atoms): 384 to 749 s each on 8 vCPUs (AMD EPYC).", "r²SCAN relaxations and searches for lower states under strain, in the DFT code (163 atoms): 3,469 s on 8 vCPUs (AMD EPYC 9755).", "r²SCAN saddle search and search for lower states, in the DFT code (163 atoms): 1,369 s on 8 vCPUs (Intel Xeon).", "r²SCAN saddle searches and searches for lower states under strain, in the DFT code (163 atoms): 3,277 s on 8 vCPUs (AMD EPYC 9755).", "HSE06 relaxation and search for lower states of the perfect supercell, in the DFT code (162 atoms): 39 s on one H200.", "HSE06 relaxation and search for lower states, in the DFT code (163 atoms): 41 s on one H100.", "HSE06 saddle search and search for lower states, in the DFT code (163 atoms): 58 s on one H100.", "PBEsol relaxation and search for lower states of the perfect supercell, in the DFT code (162 atoms): 100 s on 8 vCPUs (AMD EPYC).", "PBEsol relaxation and search for lower states, in the DFT code (163 atoms): 168 s on 8 vCPUs (AMD EPYC 9755).", "PBEsol saddle search and search for lower states, in the DFT code (163 atoms): 180 s on 8 vCPUs (AMD EPYC 9755)."]}